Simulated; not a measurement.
{"formula": "MgRhPdGe", "space_group": "F-43m", "property": "orbital make-up of the electronic states", "method": {"name": "r²SCAN, with Löwdin's projections of the states", "program": "our DFT code", "known_error": "In our tests on 61 crystals, our DFT code and VASP agreed within 0.05 eV on a centre and 1 point on a share nine times in ten, but another choice of orbitals often changes a share by 10 to 60% of itself, and typically moves a centre by 0.1 eV, or by 0.3 for an early metal's d and 0.7 for a metal's p."}, "notes": ["Our DFT code projects the states on free atoms' orbitals, made orthogonal by Löwdin's method, and our own script averages over energy, so counts and shares are approximate.", "A shell's centre is the mean energy of the middle 80% of its filled states, over all its element's atoms, and its marks are the means around their 10% and 90% points. Its count includes its share of the bonds, so a formally empty shell has one too.", "Energies are from the Fermi level, and states are counted down to −12 eV, or −17 for Ge 4s and Ge 4p. A shell may have gaps between its marks, so its centre is a mean and needn't be a level. Weight in a distant band can pull a mark far out, and the centre too.", "Densities of states are of both spins, and are converged to about 5%, except beside narrow peaks and in dips. Those at the Fermi level are averaged over about 0.1 eV, so beside a steep edge they take in its tail.", "The rest of the states lies in shells that aren't named, such as most elements' outer s, or in no orbital, as between the atoms. Most metals' empty p shells aren't projected on, so their neighbours' counts and shares take in part of that weight."], "structure": {"cell": {"a": 6.141}, "sites": [["Mg", "4a", 0, 0, 0], ["Rh", "4c", 0.25, 0.25, 0.25], ["Pd", "4d", 0.75, 0.75, 0.75], ["Ge", "4b", 0.5, 0.5, 0.5]], "relaxed_in": "r²SCAN", "starting_structure": "a calculated one from the Alexandria database"}, "values": {"filled_shells": {"Rh 4d": {"electrons_per_atom": 8.7, "centre_eV": -2.73, "lower_mark_eV": -5.0, "upper_mark_eV": -1.1}, "Pd 4d": {"electrons_per_atom": 9.4, "centre_eV": -3.9, "lower_mark_eV": -5.5, "upper_mark_eV": -2.1}, "Ge 4s": {"electrons_per_atom": 1.4, "centre_eV": -9.91, "lower_mark_eV": -10.9, "upper_mark_eV": -4.5}, "Ge 4p": {"electrons_per_atom": 3.1, "centre_eV": -4.48, "lower_mark_eV": -6.5, "upper_mark_eV": -1.0}}, "states_at_the_fermi_level_per_eV_per_atom": 0.65, "mean_states_per_eV_per_atom_in_ranges_from_the_fermi_level": {"−1.5 to 0 eV": 0.37, "−0.3 to 0 eV": 0.69, "0 to 0.3 eV": 0.55, "0 to 1.5 eV": 0.39}, "shares_at_the_fermi_level_percent": {"Rh 4d": 42, "Ge 4p": 24, "Pd 4d": 17, "Ge 4s": 3, "the rest": 14}, "states_at_the_fermi_level_per_eV_per_atom_of_its_element": {"Rh 4d": 1.09, "Pd 4d": 0.43, "Ge 4s": 0.089, "Ge 4p": 0.63}}, "ground_state": {"method": "r²SCAN", "program": "our DFT code", "energy_above_hull_meV_per_atom": 104, "magnetic_order": "none"}, "notes_on_the_results": {"notes": ["Within 1.5 eV of the Fermi level the density of states, per eV and atom and averaged over about 0.1 eV, is highest (0.71) at −0.15 eV. It stays above half of that from −0.47 to +0.72 eV. Within 1.5 eV of the Fermi level it is lowest (0.17) at −0.80 eV."]}, "run_times": {"this_property": ["Our DFT code, r²SCAN single point with density of states (4 atoms, 10×10×10 k-mesh, 19×19×19 k-mesh for the density of states): 31 s on 4 vCPUs (Intel Xeon)."]}}